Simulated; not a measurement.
{"formula": "LaSc2NiIr2Sn3", "space_group": "Amm2", "property": "orbital make-up of the electronic states", "method": {"name": "r²SCAN, with Löwdin's projections of the states", "program": "our DFT code", "known_error": "In our tests on 61 crystals, our DFT code and VASP agreed within 0.05 eV on a centre and 1 point on a share nine times in ten, but another choice of orbitals often changes a share by 10 to 60% of itself, and typically moves a centre by 0.1 eV, or by 0.3 for an early metal's d and 0.7 for a metal's p."}, "notes": ["Our DFT code projects the states on free atoms' orbitals, made orthogonal by Löwdin's method, and our own script averages over energy, so counts and shares are approximate.", "A shell's centre is the mean energy of the middle 80% of its filled states, over all its element's atoms, and its marks are the means around their 10% and 90% points. Its count includes its share of the bonds, so a formally empty shell has one too.", "Energies are from the Fermi level, and states are counted down to −12 eV, or −17 for La 5d, Sc 3d, Sn 5s and Sn 5p. A shell may have gaps between its marks, so its centre is a mean and needn't be a level. Weight in a distant band can pull a mark far out, and the centre too.", "Densities of states are of both spins, and are converged to about 5%, except beside narrow peaks and in dips. Those at the Fermi level are averaged over about 0.1 eV, so beside a steep edge they take in its tail.", "The rest of the states lies in shells that aren't named, such as most elements' outer s, or in no orbital, as between the atoms. Most metals' empty p shells aren't projected on, so their neighbours' counts and shares take in part of that weight.", "The d shells of La and Sc are wide enough to take in part of the neighbours' states, so their weight in the filled states and at the Fermi level can be too high.", "The f shell of La is empty in the free atom, so its count is mixed in from other states, and its weight in the filled states and at the Fermi level depends much on the projection.", "These states are calculated without spin–orbit coupling, which would split Ir 5d and Sn 5p."], "values": {"filled_shells": {"La 5d": {"electrons_per_atom": 2.5, "centre_eV": -2.83, "lower_mark_eV": -6.8, "upper_mark_eV": -0.5}, "La 4f": {"electrons_per_atom": 0.2, "centre_eV": -1.91, "lower_mark_eV": -3.9, "upper_mark_eV": -0.4}, "Sc 3d": {"electrons_per_atom": 1.8, "centre_eV": -2.23, "lower_mark_eV": -5.3, "upper_mark_eV": -0.3}, "Ni 3d": {"electrons_per_atom": 8.9, "centre_eV": -2.12, "lower_mark_eV": -3.2, "upper_mark_eV": -1.3}, "Ir 5d": {"electrons_per_atom": 8.2, "centre_eV": -2.49, "lower_mark_eV": -3.8, "upper_mark_eV": -1.1}, "Sn 5s": {"electrons_per_atom": 1.4, "centre_eV": -7.88, "lower_mark_eV": -9.8, "upper_mark_eV": -3.4}, "Sn 5p": {"electrons_per_atom": 2.9, "centre_eV": -3.22, "lower_mark_eV": -6.4, "upper_mark_eV": -0.6}}, "states_at_the_fermi_level_per_eV_per_atom": 0.39, "mean_states_per_eV_per_atom_in_ranges_from_the_fermi_level": {"−1.5 to 0 eV": 0.64, "−0.3 to 0 eV": 0.56, "0 to 0.3 eV": 0.4, "0 to 1.5 eV": 0.47}, "shares_at_the_fermi_level_percent": {"Sn 5p": 25, "Ir 5d": 24, "Sc 3d": 21, "La 5d": 10, "Ni 3d": 8, "Sn 5s": 2, "La 4f": 2, "the rest": 10}, "states_at_the_fermi_level_per_eV_per_atom_of_its_element": {"La 5d": 0.35, "La 4f": 0.06, "Sc 3d": 0.36, "Ni 3d": 0.27, "Ir 5d": 0.42, "Sn 5s": 0.023, "Sn 5p": 0.29}}, "structure": {"cell": {"a": 3.725, "b": 12.979, "c": 7.421}, "sites": [["La", "2a", 0, 0, 0], ["Sc", "4d", 0, 0.2041, 0.3851], ["Ni", "2a", 0, 0, 0.5836], ["Ir", "4e", 0.5, 0.1725, 0.0874], ["Sn", "2b", 0.5, 0, 0.3426], ["Sn", "4e", 0.5, 0.1321, 0.7089]], "relaxed_in": "r²SCAN", "starting_structure": "a calculated one from the Open Quantum Materials Database"}, "ground_state": {"method": "r²SCAN", "program": "our DFT code", "energy_above_hull_meV_per_atom": 114, "magnetic_order": "none"}, "notes_on_the_results": {"notes": ["Within 1.5 eV of the Fermi level the density of states, per eV and atom and averaged over about 0.1 eV, is highest (0.91) at −1.45 eV. Within 1.5 eV of the Fermi level it is lowest (0.34) at +0.65 eV."]}, "run_times": {"this_property": ["Our DFT code, r²SCAN single point with density of states (9 atoms, 360 k-points, 1,800-point k-mesh for the density of states): 39 s on 16 vCPUs (AMD EPYC)."]}}